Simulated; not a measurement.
{"formula": "Rb3K3MgCl8", "space_group": "R-3m", "property": "relaxed structure and formation energy", "method": {"name": "r²SCAN+rVV10", "program": "dft"}, "notes": ["A learned potential took the relaxation's first steps, and DFT finished it. No distortion of lower symmetry was looked for, except any that an order of spins or orbitals brings, so the crystal may be unstable against one.", "The hull is built from a list of measured and predicted phases of these elements, in the same method. Most of those were relaxed by a learned potential and then loosely by DFT, which in a few left the potential's cell as it was.", "A label such as Cl1 counts that element's sites, in the structure's order.", "The formation energy is relative to bcc Rb, bcc K, hcp Mg and Cl₂ molecules.", "Our list of phases has no other structure of this formula, so none was compared.", "The gap of a halide in r²SCAN+rVV10 is typically 25 to 35% too narrow, by our tests."], "values": {"formation_energy_eV_per_atom": -2.262, "energy_above_hull_meV_per_atom": 41, "cohesive_energy_eV_per_atom": 3.43, "band_gap_eV": 5.28, "gap_is_direct": false, "least_direct_gap_eV": 5.35, "density_g_per_cm3": 2.29, "volume_Å3_per_atom": 33.01, "magnetic_order": "none", "dimensions_of_bonding": 3, "is_polar": false, "nearest_neighbours_Å": {"Mg–Cl": 2.56, "K–Cl": 3.08, "Rb–Cl": 3.21}, "neighbours": {"Rb": "6 Cl (2 at 3.21 and 4 at 3.25 Å) [RbCl₆ octahedron, angles 68 to 112°]", "K": "6 Cl (2 at 3.08 and 4 at 3.13 Å) [KCl₆ octahedron, angles 70 to 110°]", "Mg": "6 Cl at 2.56 Å [MgCl₆ octahedron]", "Cl1": "3 K at 3.08 Å and 3 Rb at 3.21 Å", "Cl2": "1 Mg at 2.56 Å, 2 K at 3.13 Å and 2 Rb at 3.25 Å"}, "lowest_mixture_of_other_formulas": [{"formula": "Rb3KMgCl6", "space_group": "R-3c", "share_of_atoms": 0.733, "formation_energy_eV_per_atom": -2.308, "structure_is_by_analogy": true}, {"formula": "KCl", "space_group": "Fm-3m", "share_of_atoms": 0.267, "formation_energy_eV_per_atom": -2.288, "structure_is_from": "the Materials Project"}], "energy_above_that_mixture_meV_per_atom": 41}, "structure": {"cell": {"a": 8.772, "c": 22.291}, "sites": [["Rb", "9d", 0.5, 0, 0.5], ["K", "9e", 0.5, 0, 0], ["Mg", "3a", 0, 0, 0], ["Cl", "6c", 0, 0, 0.2549], ["Cl", "18h", 0.1383, 0.8617, 0.0656]], "relaxed_in": "r²SCAN+rVV10", "before_relaxation": {"source": "a calculated one from the Alexandria database", "space_group": "R-3m", "cell": {"a": 8.982, "c": 22.615}, "sites": [["Rb", "9d", 0.5, 0, 0.5], ["K", "9e", 0.5, 0, 0], ["Mg", "3a", 0, 0, 0], ["Cl", "6c", 0, 0, 0.2546], ["Cl", "18h", 0.1368, 0.8632, 0.0653]]}}, "notes_on_the_results": {"notes": ["No moments survive from a start with parallel spins.", "The band gap is indirect, from the zone-boundary point k = (0, 0.5, 1) to Γ. The least direct gap lies at Γ. Here k is in the reciprocal axes of the conventional cell."], "on_the_method": {"known_error": "On compounds with a large volume per atom in our tests, it missed measured formation enthalpies by 0.06 eV per atom and volumes by 1.7% on average. Its competing phases and elements may have used any of our builds. Put on one zero, their energies agreed within 0.13 meV per atom in nine of ten, but about one magnetic run in fifty ended in another state."}}, "run_times": {"relaxation_and_ground_state": ["The learned potential PET-MAD, first guess at the structure, which DFT may not use (15 atoms): 18 s on 4 vCPUs (AMD EPYC).", "r²SCAN+rVV10 single point, 2 runs (15 atoms): 9 s (25 k-points, spin-polarised) and 11 s (108 k-points) on 4 vCPUs (AMD EPYC).", "r²SCAN+rVV10 relaxation (15 atoms, 25 k-points, 5 steps): 11 s on 16 vCPUs (Intel Xeon).", "r²SCAN+rVV10 single point with band energies, 2 runs (15 atoms, 25 k-points): 4 s (bands at 19 k-points) and 8 s (bands at 35 k-points) on 16 vCPUs.", "Together these used 8.7 vCPU-minutes."]}}